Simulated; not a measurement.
{"formula": "Sr2ZnTeO6", "space_group": "C2/m", "property": "Seebeck coefficient against doping and temperature", "of": {"carriers": "holes"}, "method": {"name": "Boltzmann equation at a constant relaxation time, on HSE06's bands with spin–orbit coupling, as our own script fitted them to its levels and r²SCAN's", "program": "The DFT code and BoltzTraP2 26.3.1"}, "notes": ["BoltzTraP2 interpolated the bands from 432 k-points that symmetry leaves distinct, and misses further points near the edges by about 2 meV.", "Each mass is that of one parabolic band with as many holes and the same conductivity or Seebeck coefficient.", "The values without an axis are for grains of all orientations side by side. In so low a symmetry the axes are the conductivity's principal ones, which are found anew at each doping and temperature.", "While one sign of carrier conducts, the coefficient depends on how the relaxation time changes with energy, and not on its length. The second set of values has scattering in proportion to the density of states, which in doped crystals missed measurements by more, nearly always falling short, and sometimes had the wrong sign.", "Doping only moves the Fermi level in the static crystal's bands, which is crude at 10²¹ per cm³. Phonon drag and polarons are left out, and whether the crystal can be so doped or so heated isn't calculated.", "The remaining notes are on the crystal's structure and ground state.", "The gap of an oxide of Zn, Cd, In or tetravalent Sn in r²SCAN is often half the real one."], "caution": "Some of these results are doubtful; see the notes after them.", "values": {"net_doping_per_cm3": [1e+18, 1e+19, 1e+20, 1e+21], "seebeck_coefficient_microvolt_per_K": {"300 K": [711, 513, 317, 137], "600 K": [795, 597, 399, 207], "900 K": [839, 641, 442, 247]}, "seebeck_coefficient_with_scattering_by_density_of_states_microvolt_per_K": {"300 K": [640, 442, 251, 89], "600 K": [738, 540, 343, 155], "900 K": [790, 591, 393, 200]}, "seebeck_coefficient_by_axis_microvolt_per_K": {"best conducting": {"300 K": [706, 508, 312, 129], "600 K": [783, 585, 387, 193], "900 K": [825, 626, 428, 232]}, "second": {"300 K": [718, 520, 324, 144], "600 K": [803, 604, 407, 214], "900 K": [843, 645, 447, 250]}, "third": {"300 K": [715, 517, 322, 149], "600 K": [814, 616, 419, 228], "900 K": [862, 664, 466, 270]}}, "conductivity_over_relaxation_time_1e18_per_ohm_m_s": {"300 K": [0.016, 0.16, 1.5, 14], "600 K": [0.012, 0.12, 1.2, 11], "900 K": [0.0093, 0.093, 0.93, 8.8]}, "conductivity_over_relaxation_time_by_axis_1e18_per_ohm_m_s": {"best conducting": {"300 K": [0.025, 0.25, 2.5, 22], "600 K": [0.018, 0.18, 1.8, 16], "900 K": [0.013, 0.13, 1.3, 12]}, "second": {"300 K": [0.013, 0.13, 1.3, 12], "600 K": [0.011, 0.11, 1.1, 10], "900 K": [0.0085, 0.085, 0.85, 8.1]}, "third": {"300 K": [0.0088, 0.088, 0.86, 7.9], "600 K": [0.0074, 0.074, 0.74, 7.1], "900 K": [0.0064, 0.064, 0.64, 6.2]}}, "fermi_level_below_the_valence_band_top_eV": {"300 K": [-0.15, -0.09, -0.02, 0.05], "600 K": [-0.36, -0.24, -0.12, 0.01], "900 K": [-0.59, -0.42, -0.24, -0.05]}, "conductivity_mass_in_electron_masses": {"300 K": [1.8, 1.8, 1.8, 2.0], "600 K": [2.4, 2.4, 2.4, 2.6], "900 K": [3.0, 3.0, 3.0, 3.2]}, "seebeck_mass_in_electron_masses": {"300 K": [5.4, 5.4, 5.4, 5.4], "600 K": [5.2, 5.2, 5.2, 5.1], "900 K": [4.8, 4.8, 4.8, 4.7]}, "highest_power_factor_over_relaxation_time_1e10_W_per_m_K2_s": {"300 K": 26, "600 K": 47, "900 K": 53}, "doping_at_that_power_factor_per_cm3": {"300 K": 8e+20, "600 K": 1e+21, "900 K": 1e+21}, "seebeck_coefficient_at_that_power_factor_microvolt_per_K": {"300 K": 156, "600 K": 207, "900 K": 247}, "gap_of_these_bands_eV": 3.47}, "structure": {"cell": {"a": 9.711, "b": 5.612, "c": 5.671, "beta": 125.55}, "sites": [["Sr", "4i", 0.2501, 0, 0.7473], ["Zn", "2a", 0, 0, 0], ["Te", "2d", 0, 0.5, 0.5], ["O", "4i", 0.2598, 0, 0.2032], ["O", "8j", 0.03, 0.2588, 0.292]], "relaxed_in": "r²SCAN", "starting_structure": "a calculated one from the Open Quantum Materials Database"}, "ground_state": {"method": "r²SCAN", "program": "dft", "energy_above_hull_meV_per_atom": 6, "magnetic_order": "none"}, "notes_on_the_results": {"notes": ["The bands are r²SCAN's, corrected by a fit to HSE06's own levels at 58 k-points. Near the edges the fit misses a point that is left out of it by about 3 meV, on average.", "The bands have a gap of 3.47 eV, against a gap of 2.42 eV in r²SCAN with spin–orbit coupling.", "Within 0.3 eV of their top, the valence bands have maxima at Γ (one valley), at the zone-boundary point k = (0.5, 0.5, −0.5) (2 valleys, 0.01 eV lower) and at Γ (one valley, 0.10 eV lower). Here k is in the reciprocal axes of the conventional cell. Valleys with a barrier of under 15 meV between them count as one.", "The highest power factor is sought among the dopings of 10¹⁷ to 10²¹ per cm³ that give the coefficient the carriers' own sign, and leave the Fermi level within 0.5 eV of the gap. At 600 and 900 K it is still rising at one of those limits."], "on_the_method": {"known_error": "In our only tests with gaps over 1 eV in r²SCAN, on three oxides and TiCoSb, whose gaps reach 2.2 eV, it fell short of all 14 measured coefficients, typically by a third."}}, "run_times": {"this_property": ["r²SCAN+SOC single point with band energies, 7 runs (10 atoms, 4×4×4 k-mesh): from 10 s (bands at 15 k-points) to 25 s (bands at 140 k-points) on 16 vCPUs (AMD EPYC), summing to 2.0 min.", "Gaussian-process model of a hybrid's correction to the bands, 3 runs: 2 to 4 s each on 4 vCPUs (Intel Xeon), summing to 9 s.", "HSE06+SOC single point with band energies, 2 runs (10 atoms, 3×3×3 k-mesh, light settings): 63 s (bands at 20 k-points) and 1.7 min (bands at 28 k-points) on 16 vCPUs (AMD EPYC).", "BoltzTraP2, band interpolation and Boltzmann transport (10 atoms, 11 bands, 432 irreducible k-points): 10 s on 4 vCPUs (Intel Xeon).", "BoltzTraP2, band interpolation and search for valleys (10 atoms, 11 bands, 432 irreducible k-points): 5 s on 4 vCPUs (Intel Xeon).", "Together these used 78 vCPU-minutes."]}}